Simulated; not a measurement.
{"formula": "C16H11ClN2O4", "space_group": "P-1", "property": "Bader charges", "method": {"name": "r²SCAN+rVV10, with Bader's analysis of the density", "program": "our DFT code", "known_error": "In our tests on over 100 crystals, our DFT code's and VASP's mean charges of an element differed by 0.01 e in the median, and by about 0.3 e at most, in perchlorates, where our DFT code's match a calculation with all the electrons."}, "notes": ["Sites are numbered by element in the order of the structure's list, and are given only where an element's atoms differ by 0.05 e or more.", "A Bader charge is not an oxidation state: in a salt it's usually smaller, and in an alloy it also counts how the atoms share the space.", "Our own script averages the atoms' charges, and gives any maximum of the density on a bond between two like atoms of a non-metal or metalloid to those atoms.", "The remaining notes are on the crystal's structure and ground state.", "In a crystal of molecules, the gap in r²SCAN+rVV10 was typically 35 to 45% narrower than by G₀W₀ in our tests."], "values": {"mean_charges_e": {"C": 0.19, "H": 0.15, "O": -0.87, "N": -0.49, "Cl": -0.17}, "charges_of_unlike_sites_e": {"C1": -0.04, "C2": -0.01, "C3": -0.01, "C4": -0.05, "C5": 0.6, "C6": 0.49, "C7": -0.05, "C8": -0.04, "C9": -0.04, "C10": 1.73, "C11": 0.03, "C12": 0.03, "C13": 0.24, "C14": 0.08, "C15": 0.01, "C16": 0.04, "H1": 0.09, "H2": 0.09, "H3": 0.06, "H4": 0.1, "H5": 0.08, "H6": 0.14, "H7": 0.64, "H8": 0.06, "H9": 0.11, "H10": 0.12, "H11": 0.11, "O1": -1.23, "O2": -0.5, "O3": -1.23, "O4": -0.5, "N1": -1.33, "N2": 0.35}, "mean_basin_volumes_Å3": {"C": 9.7, "H": 5.5, "O": 17.3, "N": 10.7, "Cl": 27.2}}, "structure": {"cell": {"a": 6.742, "b": 7.374, "c": 14.15, "alpha": 75.34, "beta": 88.69, "gamma": 80.3}, "sites": [["C", "2i", 0.0975, 0.0835, 0.2226], ["C", "2i", 0.0981, 0.0983, 0.3172], ["C", "2i", 0.1503, 0.9031, 0.2033], ["C", "2i", 0.1543, 0.8772, 0.1079], ["C", "2i", 0.1514, 0.9318, 0.3924], ["C", "2i", 0.2011, 0.7418, 0.2838], ["C", "2i", 0.204, 0.6985, 0.0925], ["C", "2i", 0.2526, 0.5393, 0.1728], ["C", "2i", 0.2525, 0.5595, 0.2668], ["C", "2i", 0.2669, 0.3462, 0.5616], ["C", "2i", 0.281, 0.345, 0.7369], ["C", "2i", 0.3033, 0.24, 0.6669], ["C", "2i", 0.3087, 0.2538, 0.8352], ["C", "2i", 0.3565, 0.0416, 0.6997], ["C", "2i", 0.361, 0.0575, 0.8676], ["C", "2i", 0.3845, 0.9522, 0.7991], ["H", "2i", 0.0556, 0.2075, 0.1621], ["H", "2i", 0.0592, 0.233, 0.3361], ["H", "2i", 0.1189, 1.0026, 0.0477], ["H", "2i", 0.1545, 0.9405, 0.4677], ["H", "2i", 0.2071, 0.6774, 0.0192], ["H", "2i", 0.2437, 0.4982, 0.7139], ["H", "2i", 0.2504, 0.6018, 0.475], ["H", "2i", 0.2911, 0.3998, 0.1591], ["H", "2i", 0.2907, 0.4387, 0.3293], ["H", "2i", 0.3843, -0.0113, 0.9445], ["H", "2i", 0.4234, 0.799, 0.8218], ["O", "2i", 0.2241, 0.2732, 0.4983], ["O", "2i", 0.2373, 0.5406, 0.8762], ["O", "2i", 0.2832, 0.5264, 0.5474], ["O", "2i", 0.3108, 0.2847, 0.9932], ["N", "2i", 0.2009, 0.7609, 0.3771], ["N", "2i", 0.2839, 0.3673, 0.9062], ["Cl", "2i", 0.4, 0.8957, 0.6217]], "relaxed_in": "r²SCAN+rVV10", "starting_structure": "a measured one from the Crystallography Open Database"}, "ground_state": {"method": "r²SCAN+rVV10", "program": "our DFT code", "energy_above_hull_meV_per_atom": 347, "magnetic_order": "none"}, "notes_on_the_results": {"notes": ["The remaining notes are on the crystal's structure and ground state.", "Its volume ends 5% smaller than in the measured structure from which it began. The calculation leaves out thermal and zero-point expansion."]}, "run_times": {"this_property": ["Our DFT code, r²SCAN+rVV10 single point with Bader charges (68 atoms, 72 k-points): 56 s on 16 vCPUs (Intel Xeon)."]}}